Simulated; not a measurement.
{"formula": "Ti3Mn", "space_group": "Immm", "property": "relaxed structure and formation energy", "method": {"name": "r²SCAN", "program": "dft", "known_error": "On alloys and other crystals with few anions or none in our tests, it missed measured formation enthalpies by 0.05 eV per atom and volumes by 1.5% on average. Its competing phases and elements may have used one too. Put on one zero, their energies agreed within 0.13 meV per atom in nine of ten, but about one magnetic run in fifty ended in another state."}, "notes": ["A learned potential took the relaxation's first steps, and DFT finished it. No distortion of lower symmetry was looked for, except any that an order of spins or orbitals brings, so the crystal may be unstable against one.", "The hull is built from a list of measured and predicted phases of these elements, in the same method. Most of those were relaxed by a learned potential and then loosely by DFT, which in a few left the potential's cell as it was.", "In our tests the cohesive energies of 22 transition metals missed by 0.4 eV per atom on average, and a compound carries its elements' errors in proportion.", "The states at the Fermi level are averaged over about 0.1 eV.", "A label such as Ti1 counts that element's sites, in the structure's order.", "The formation energy is relative to ω-Ti (lower in r²SCAN than its usual form) and antiferromagnetic δ-Mn (lower in r²SCAN than its usual form).", "Our list of phases has no other structure of this formula, so none was compared."], "values": {"formation_energy_eV_per_atom": -0.06, "energy_above_hull_meV_per_atom": 2, "cohesive_energy_eV_per_atom": 4.38, "band_gap_eV": 0.0, "states_at_fermi_level_per_eV_per_atom": 0.66, "unenhanced_sommerfeld_coefficient_mJ_per_K2_per_mol_of_atoms": 1.55, "density_g_per_cm3": 5.44, "volume_Å3_per_atom": 15.15, "magnetic_order": "none", "dimensions_of_bonding": 3, "is_polar": false, "nearest_neighbours_Å": {"Ti–Mn": 2.44}, "neighbours": {"Ti1": "4 Mn at 2.69 Å and 10 Ti (4 at 2.93, 4 at 2.99 and 2 at 3.05 Å)", "Ti2": "2 Mn at 2.44 Å (77° apart) and 10 Ti at 2.77 to 3.05 Å", "Mn": "8 Ti (4 at 2.44 and 4 at 2.69 Å) and 2 Mn at 3.05 Å"}, "lowest_mixture_of_other_formulas": [{"formula": "TiMn", "space_group": "Pm-3m", "share_of_atoms": 0.5, "formation_energy_eV_per_atom": -0.124, "structure_is_by_analogy": true}, {"formula": "Ti", "share_of_atoms": 0.5}], "energy_above_that_mixture_meV_per_atom": 2}, "structure": {"cell": {"a": 3.047, "b": 4.441, "c": 8.956}, "sites": [["Ti", "2a", 0, 0, 0], ["Ti", "4j", 0.5, 0, 0.2868], ["Mn", "2c", 0.5, 0.5, 0]], "relaxed_in": "r²SCAN", "before_relaxation": {"source": "a calculated one from the Alexandria database", "space_group": "Immm", "cell": {"a": 3.047, "b": 4.461, "c": 8.956}, "sites": [["Ti", "2a", 0, 0, 0], ["Ti", "4j", 0.5, 0, 0.2849], ["Mn", "2c", 0.5, 0.5, 0]]}}, "notes_on_the_results": {"notes": ["The relaxed crystal is itself among the listed phases, one from Alexandria.", "No lower state came from starting with parallel or opposed spins."]}, "run_times": {"relaxation_and_ground_state": ["The learned potential PET-OMat, first guess at the structure, which DFT may not use (4 atoms): 9 s on 4 vCPUs (AMD EPYC).", "r²SCAN single point, 16 runs: from 5 s (4 atoms, 1,024 k-points, light settings) to 3.4 min (16 atoms, 256 k-points, spin-polarised, light settings) on 4 vCPUs, summing to 9.9 min.", "r²SCAN single point (16 atoms, 256 k-points, spin-polarised, light settings): 23 s on 16 vCPUs (AMD EPYC).", "r²SCAN relaxation, 3 runs: from 8 s (4 atoms, 648 k-points, 6 steps) to 41 s (8 atoms, 270 k-points, spin-polarised, 8 steps) on 4 vCPUs, summing to 90 s.", "r²SCAN relaxation (4 atoms, 3,645 k-points, 4 steps): 13 s on 16 vCPUs (Intel Xeon).", "r²SCAN single point, 3 runs (4 atoms, spin-polarised, light settings): from 19 s (648 k-points) to 74 s (960 k-points) on 4 vCPUs, summing to 2.8 min.", "r²SCAN single point with band energies (4 atoms, 960 k-points, bands at 520 k-points): 11 s on 4 vCPUs (AMD EPYC 9R45).", "Together these used 68 vCPU-minutes."]}}